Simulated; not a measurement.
{"formula": "ZnSe", "space_group": "F-43m", "property": "the elastic constants, and the bulk, shear and Young's moduli, in HSE06", "method": {"name": "small strains in HSE06, starting from the crystal as relaxed in HSE06", "program": "dft", "run_in": "HSE06", "as_run": ["The DFT code strained the relaxed crystal in HSE06. Its stresses are corrected for a coarse k-mesh by runs of r²SCAN."], "in_general": "The crystal is relaxed in HSE06, with D3 dispersion if its ground state is in HSE06+D3 or has layers, chains or molecules, and strained slightly along each independent direction, in its magnetic order. Each cell's atoms are relaxed on a coarse k-mesh, and r²SCAN's change of stress on a fine one corrects for that, except in magnetic, correlated or nearly gapless insulators. The moduli are Hill's means at 0 K. The DFT code relaxes the crystal and each strained cell's atoms, and gives the stresses. Our own scripts combine them and fit the constants."}, "notes": ["The DFT code strained the relaxed crystal in HSE06. Its stresses are corrected for a coarse k-mesh by runs of r²SCAN."], "values": {"bulk_modulus_in_HSE06_in_GPa": 62, "shear_modulus_in_HSE06_in_GPa": 29, "Young's_modulus_in_HSE06_in_GPa": 76}, "structure": {"cell": {"a": 5.703}, "sites": [["Zn", "4a", 0, 0, 0], ["Se", "4c", 0.25, 0.25, 0.25]], "relaxed_in": "HSE06", "starting_structure": "a measured one from the Crystallography Open Database"}, "notes_on_the_results": {"notes": ["Elastic constants in GPa (atoms relaxed under strains of about 1%): C₁₁ = 86.5, C₁₂ = 49.6, C₄₄ = 40.1.", "A polycrystal, by Hill's mean: bulk modulus 61.9 GPa, shear modulus 29.4 GPa, Young's modulus 76.0 GPa, Poisson's ratio 0.30.", "Held at the hybrid's lattice and not its own, and with its atoms relaxed, r²SCAN gives a bulk modulus of 59.8 GPa and a shear modulus of 29.9 GPa."]}, "run_times": {"this_calculation": ["r²SCAN relaxation in a fixed cell for the elastic constants, 3 runs (2 atoms, 7×7×7 k-mesh): from 5 s (1 step) to 7 s (3 steps) on 4 vCPUs (Intel Xeon), summing to 18 s.", "HSE06 relaxation in a fixed cell for the elastic constants, 2 runs (2 atoms, 5×5×5 k-mesh, 2 steps): 9 to 10 s each on 16 vCPUs (Intel Xeon).", "r²SCAN single point for the elastic constants, 4 runs (2 atoms): from 1 s (5×5×5 k-mesh) to 2 s (7×7×7 k-mesh) on 4 vCPUs (Intel Xeon), summing to 6 s.", "Together these used 6.7 vCPU-minutes."]}}